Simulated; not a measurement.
{"formula": "CaCuO2", "space_group": "P4/mmm", "property": "barrier to an ion's migration", "of": {"ion": "O", "charge": -2, "mechanism": "vacancy", "path": "the easiest that leads in all three directions"}, "method": {"name": "r²SCAN in a supercell, on paths from nudged elastic bands in the learned potential PET-OMat", "program": "The DFT code, with UPET 0.3.1 and ASE 3.30 for the paths", "known_error": "For doubly charged ions in magnets we have compared only two barriers with measurements, and r²SCAN+U was within the measured range for Co in CoO, and 0.4 eV above it for Ni in NiO, where half of that came from a saddle that ended in a higher electronic state."}, "notes": ["The barrier is the least energy, above the lowest form of one isolated vacancy, at which the hops that were found join into one network in three directions. The energy to make the vacancy, its binding to other defects, and zero-point motion are left out.", "The potential's own figures and the size corrections come from structures that the learned potential PET-OMat relaxed and DFT didn't. The potential was trained on PBE, and has no notion of charge.", "Each energy has its own size correction, for the strain between the defect and its periodic copies, which the potential finds in a cell of 256 atoms. By a sum over point charges, the charge's interaction with its copies makes the barrier too high by about 0.6 eV divided by the static permittivity, which wasn't calculated.", "The search follows a limited number of forms and hops, and can miss a lower path.", "Fixed settings of the search for hops, unless a run says otherwise: BFGS relaxes the defect's forms to 0.015 eV/Å or for 150 steps, whichever comes first. Each hop is first relaxed halfway along, in up to 5 of the roomiest ways past the atoms in between. Only hops that may bear on a barrier, and a few more, get a band, by one of those ways. Another way gets one only if its middle lies below that band's top, so a lower way can be missed. A band starts with 5 to 9 images between its ends, and has springs of 1 eV/Å² and the improved tangent. FIRE moves it to 0.3 eV/Å or for 25 steps, and then, with its top image climbing and looser limits for the others, to 0.04 eV/Å or for 80 steps. A band that passes a resting place is split there. A top image that hasn't settled is then moved on its own, by BFGS. A hop is given up if its ends relax to other places, if over 0.12 eV/Å is left on its top image, or if an atom jumps over 2.2 Å between images. In a larger cell BFGS relaxes each form and saddle to 0.01 eV/Å or for 110 steps, with a saddle kept from moving along its band. Any band still running 120 minutes into the search is stopped, and so is any relaxation at 180 minutes.", "Fixed settings of DFT's correction of a hop: it takes up to 10 quasi-Newton steps, which start from the potential's force constants and move no atom over 0.2 Å. They end once the next is predicted to change the energy by under 0.02 eV, or 0.06 after the last that is allowed, and that change is added. A saddle whose first forces reach 0.15 eV/Å (rms) is also tested by a step off it, if any step is left.", "The remaining notes are on the crystal's structure and ground state.", "A non-collinear magnetic order, of which none was calculated, may be lower.", "r²SCAN can choose the wrong magnetic order, or give one to a crystal that really has none."], "caution": "Some of these results are doubtful; see the notes after them.", "structure": {"cell": {"a": 3.837, "c": 3.162}, "sites": [["Ca", "1a", 0, 0, 0], ["Cu", "1d", 0.5, 0.5, 0.5], ["O", "2e", 0, 0.5, 0.5]], "relaxed_in": "r²SCAN", "starting_structure": "a calculated one from the Materials Project"}, "values": {"barrier_in_all_three_directions_eV": 1.0, "hops_calculated_in_DFT": [{"between": "two O sites", "length_Å": 2.71, "direction": "along ⟨110⟩", "saddle_above_the_lowest_form_eV": 1.0}], "neighbours_of_the_moving_ion": {"at_the_limiting_saddle": "1 Cu at 1.72 Å and 2 Ca at 2.17 Å", "nearest_other_atom_there": "O at 2.91 Å", "nearest_Cu_there_had_they_not_moved": "1.49 Å", "nearest_Cu_when_it_is_on_its_lattice_site": "2 at 1.92 Å"}, "size_correction_in_the_barrier_eV": -0.05, "by_the_learned_potential_alone": {"barrier_in_all_three_directions_eV": 1.13, "energies_along_the_limiting_hop_without_size_correction_eV": [0.0, 0.27, 0.89, 1.18, 0.84, 0.25, 0.0], "limiting_hop_bows_by_Å": 0.1}}, "ground_state": {"method": "r²SCAN", "program": "dft", "energy_above_hull_meV_per_atom": 8, "magnetic_order": "antiferromagnetic"}, "notes_on_the_results": {"notes": ["The supercell has 64 atoms and repeats every 9.9 Å, with the crystal's lattice held. The vacancy is made by removing O²⁻, against a uniform background charge, so no polaron goes with it. The crystal's gap is too narrow to tell whether the vacancy keeps that charge, or passes some of it to the bands.", "The path also needs 1 other kind of hop, with a lower saddle, which this calculation left to the potential.", "The supercell's net moment is 0.0 μB with the vacancy at rest, and 0.6 at the saddle. Each was started from one pattern of spins, and other states of the spins or orbitals, which weren't searched, could shift the barrier.", "On the potential's vacancy and saddle, r²SCAN found forces of 0.15 eV/Å (rms). Relaxing them in r²SCAN moved atoms by up to 0.10 Å. That took 1 step for the vacancy and 1 step for the saddle.", "Of 5 candidate hops, the potential has a finished band for 4. With no correction for the cell's size, it has the limiting hop's top at 1.18 eV. The lowest hops that this calculation left to the potential are one of 3.16 Å along c, with its top at 0.67 eV; one of 4.17 Å along ⟨112⟩, at 2.08 eV; one of 3.84 Å along a, at 2.18 eV. Those with no finished band include one of 3.84 Å along a, whose roughly relaxed middle lies at 4.60 eV.", "No barrier is given for the easiest path, since DFT didn't settle the saddle in 10 steps from the learned potential's structure.", "To the potential this lattice is squeezed, with a mean pressure of 4.3 GPa, which can shift its own values. PET-OMat takes no spins as input, and learned mostly from parallel ones.", "In the supercell the potential has 0.67 eV for the saddle that limits its own easiest path, and on the same structures, with no atom moved, a second potential, MACE-MPA-0, has 0.64 eV.", "The remaining notes are on the crystal's structure and ground state.", "Learned potentials relaxed some other structures of this formula and put them higher, and DFT didn't calculate them, so one may still be lower.", "Without a U, the gap in r²SCAN of a compound with moments on an open d shell can be several times too narrow."]}, "run_times": {"this_property": ["The learned potential PET-OMat, relaxations and nudged elastic bands for a vacancy's hops, then single points of the smaller cell in MACE-MPA-0 (63 atoms, at least 4 paths, minima and saddles relaxed again with 255 atoms): 77 s on 16 vCPUs (Intel Xeon).", "The learned potential PET-OMat, finite-difference Hessian to precondition DFT's steps, 2 runs (63 atoms): 33 to 43 s each on 4 vCPUs (AMD EPYC).", "r²SCAN single point, 5 runs (63 atoms, 2×2×2 k-mesh, spin-polarised, charged cell): 25 to 37 s each on 16 vCPUs (AMD EPYC), summing to 2.4 min.", "Together these used 63 vCPU-minutes."]}}